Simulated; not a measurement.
{"formula": "C10H22N4S2", "space_group": "P2_1/c", "property": "electric field gradients and quadrupole couplings", "method": {"name": "r²SCAN+rVV10", "program": "dft", "known_error": "In our tests on 74 crystals, 83 quadrupole couplings of various elements lay typically 10% from the measured ones, and within 25% four times in five, though small ones can be far off."}, "notes": ["The gradients are for atoms at rest. Vzz is the tensor's principal value of largest size. A coupling is the size of eQVzz/h, for the isotope's tabulated quadrupole moment Q (Stone, IAEA, INDC(NDS)-0833, 2021). A site's number counts its element's sites in the structure's order.", "Our tests had no ²H, and no ¹⁴N in a molecule. Where water or a CH₃, NH₃ or NH₄ group turns, a measured coupling is an average, and can be far smaller.", "The remaining notes are on the crystal's structure and ground state.", "In a crystal of molecules, the gap in r²SCAN+rVV10 was typically 35 to 45% narrower than by G₀W₀ in our tests."], "structure": {"cell": {"a": 8.872, "b": 7.723, "c": 12.696, "beta": 125.59}, "sites": [["C", "4e", 0.0398, 0.0799, 0.4902], ["C", "4e", 0.136, 0.537, 0.6997], ["C", "4e", 0.3083, 0.2473, 0.5503], ["C", "4e", 0.3228, 0.0736, 0.7168], ["C", "4e", 0.3268, 0.5671, 0.0461], ["H", "4e", -0.002, 0.198, 0.5139], ["H", "4e", 0.0011, 0.089, 0.3916], ["H", "4e", 0.2476, 0.253, 0.4471], ["H", "4e", 0.2538, 0.174, 0.7346], ["H", "4e", 0.2562, 0.1455, 0.0764], ["H", "4e", 0.2682, 0.5631, 0.9433], ["H", "4e", 0.2914, 0.6878, 0.0711], ["H", "4e", 0.2936, 0.5538, 0.2375], ["H", "4e", 0.4591, 0.2471, 0.6091], ["H", "4e", 0.4718, 0.0951, 0.7721], ["H", "4e", 0.4766, 0.5496, 0.1053], ["N", "4e", 0.2486, 0.0808, 0.5764], ["N", "4e", 0.2541, 0.6308, 0.7182], ["S", "4e", 0.0238, 0.5954, 0.3228]], "relaxed_in": "r²SCAN+rVV10", "starting_structure": "a measured one from the Crystallography Open Database"}, "values": {"sites": {"C1": {"Vzz_1e21_V_per_m2": 4.04, "asymmetry": 0.39}, "C2": {"Vzz_1e21_V_per_m2": -3.32, "asymmetry": 0.01}, "C3": {"Vzz_1e21_V_per_m2": 4.33, "asymmetry": 0.07}, "C4": {"Vzz_1e21_V_per_m2": 4.36, "asymmetry": 0.03}, "C5": {"Vzz_1e21_V_per_m2": 4.21, "asymmetry": 0.05}, "H1": {"Vzz_1e21_V_per_m2": 2.53, "asymmetry": 0.11, "isotope": "2H", "quadrupole_coupling_size_MHz": 0.175, "highest_NQR_line_MHz": 0.136}, "H2": {"Vzz_1e21_V_per_m2": 2.5, "asymmetry": 0.11, "isotope": "2H", "quadrupole_coupling_size_MHz": 0.173, "highest_NQR_line_MHz": 0.134}, "H3": {"Vzz_1e21_V_per_m2": 2.67, "asymmetry": 0.09, "isotope": "2H", "quadrupole_coupling_size_MHz": 0.185, "highest_NQR_line_MHz": 0.143}, "H4": {"Vzz_1e21_V_per_m2": 2.63, "asymmetry": 0.1, "isotope": "2H", "quadrupole_coupling_size_MHz": 0.182, "highest_NQR_line_MHz": 0.141}, "H5": {"Vzz_1e21_V_per_m2": 2.67, "asymmetry": 0.09, "isotope": "2H", "quadrupole_coupling_size_MHz": 0.185, "highest_NQR_line_MHz": 0.143}, "H6": {"Vzz_1e21_V_per_m2": 2.68, "asymmetry": 0.08, "isotope": "2H", "quadrupole_coupling_size_MHz": 0.185, "highest_NQR_line_MHz": 0.143}, "H7": {"Vzz_1e21_V_per_m2": 2.63, "asymmetry": 0.09, "isotope": "2H", "quadrupole_coupling_size_MHz": 0.182, "highest_NQR_line_MHz": 0.141}, "H8": {"Vzz_1e21_V_per_m2": 2.62, "asymmetry": 0.09, "isotope": "2H", "quadrupole_coupling_size_MHz": 0.181, "highest_NQR_line_MHz": 0.14}, "H9": {"Vzz_1e21_V_per_m2": 2.61, "asymmetry": 0.08, "isotope": "2H", "quadrupole_coupling_size_MHz": 0.181, "highest_NQR_line_MHz": 0.139}, "H10": {"Vzz_1e21_V_per_m2": 2.61, "asymmetry": 0.08, "isotope": "2H", "quadrupole_coupling_size_MHz": 0.181, "highest_NQR_line_MHz": 0.139}, "H11": {"Vzz_1e21_V_per_m2": 2.66, "asymmetry": 0.08, "isotope": "2H", "quadrupole_coupling_size_MHz": 0.184, "highest_NQR_line_MHz": 0.142}, "N1": {"Vzz_1e21_V_per_m2": 0.42, "asymmetry": 0.37, "Vzz_axis": "at 57° to its shortest bond (to C)", "isotope": "14N", "quadrupole_coupling_size_MHz": 0.207, "highest_NQR_line_MHz": 0.175}, "N2": {"Vzz_1e21_V_per_m2": -4.75, "asymmetry": 0.02, "Vzz_axis": "towards a neighbouring C", "isotope": "14N", "quadrupole_coupling_size_MHz": 2.35, "highest_NQR_line_MHz": 1.77}, "S": {"Vzz_1e21_V_per_m2": 21.5, "asymmetry": 0.02, "isotope": "33S", "quadrupole_coupling_size_MHz": 36.0, "highest_NQR_line_MHz": 18.0}}}, "ground_state": {"method": "r²SCAN+rVV10", "program": "dft", "energy_above_hull_meV_per_atom": 170, "magnetic_order": "none"}, "notes_on_the_results": {"notes": ["By Löwdin's projections, N1's p orbital along the axis of Vzz holds 1.21 electrons, and the two across it 1.23 each on average; N2's p orbital along the axis of Vzz holds 1.46 electrons, and the two across it 1.23 each on average. These counts move charge from anions to cations, so they compare only between sites with like neighbours, and to about 0.03 electron. In our tests such counts followed large changes of a gradient, but not always those of about 10%.", "The remaining notes are on the crystal's structure and ground state.", "Its volume ends 5% smaller than in the measured structure from which it began. The calculation leaves out thermal and zero-point expansion."]}, "run_times": {"this_property": ["r²SCAN+rVV10 single point with electric field gradients (76 atoms, 60 k-points): 22 s on 16 vCPUs (Intel Xeon).", "r²SCAN+rVV10 single point (76 atoms, 60 k-points): 53 s on 16 vCPUs (Intel Xeon).", "Together these used 20 vCPU-minutes."]}}